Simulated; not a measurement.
{"formula": "Zr2AuZn3", "space_group": "Fmmm", "property": "plasma frequency and Fermi velocity", "method": {"name": "r²SCAN", "program": "The DFT code and BoltzTraP2 26.3.1", "known_error": "In our tests on 28 metals, its plasma frequencies missed the measured ones by 13% in the median and were mostly too high, most of all in the magnets Fe and FeSn, at 1.7 and 2.6 times the measured."}, "notes": ["These are the figures of the magnetic order that is given, and can change much with that order."], "caution": "Some of these results are doubtful; see the notes after them.", "values": {"plasma_frequency_eV": null, "rms_fermi_velocity_1e5_m_per_s": null, "resistivity_times_mean_free_path_1e-16_ohm_m2": null}, "structure": {"cell": {"a": 6.181, "b": 8.828, "c": 15.319}, "sites": [["Zr", "8f", 0.25, 0.25, 0.25], ["Zr", "8g", 0.2441, 0, 0], ["Au", "8i", 0, 0, 0.1672], ["Zn", "8i", 0, 0, 0.3372], ["Zn", "16m", 0, 0.2451, 0.4186]], "relaxed_in": "r²SCAN", "starting_structure": "a calculated one from the Alexandria database"}, "ground_state": {"method": "r²SCAN", "program": "dft", "energy_above_hull_meV_per_atom": 37, "magnetic_order": "antiferromagnetic"}, "notes_on_the_results": {"notes": ["The sums over the Fermi surface are at 300 K, without spin–orbit coupling, averaged over magnetic domains. The plasma frequency is Drude's, unscreened. All electrons are taken to have one mean free path λ, which isn't calculated. Correlations that make electrons heavier are left out. The figures below failed a check, so they are only a guide, and aren't given as values.", "The plasma frequency is 3.79 eV along a, 2.75 along b and 2.62 along c, with a root mean square of 3.10. The root-mean-square velocity is 3.45 × 10⁵ m/s. On their own k-mesh, these sums have 0.54 states per eV and atom at the Fermi level.", "The resistivity times λ is 13.1 × 10⁻¹⁶ Ω m² along a, 24.6 along b and 27.1 along c, with a harmonic mean of 19.5.", "These figures fail our check of the slopes at some points, where the interpolated ones are about 6% too shallow.", "The remaining notes are on the crystal's structure and ground state.", "DFT often gives a metal weak moments that the real one lacks, so this one's may not be real.", "In its magnetic order, a distortion shifts atoms by up to 0.02 Å, which is averaged out in the structure that is given."]}, "run_times": {"this_property": ["r²SCAN single point with band energies, 48 runs (24 atoms, 240 k-points, spin-polarised): from 79 s (bands at 110 k-points) to 6.2 min (bands at 522 k-points) on 16 vCPUs, summing to 3.6 h.", "BoltzTraP2, band interpolation and Boltzmann transport, 4 runs (24 atoms): from 5 s (24 bands, 110 irreducible k-points) to 22 s (26 bands, 2,082 irreducible k-points) on 4 vCPUs (AMD EPYC), summing to 41 s.", "BoltzTraP2, band interpolation and Boltzmann transport, 2 runs (24 atoms, 26 bands): 70 s (5,612 irreducible k-points) and 7.7 min (12,530 irreducible k-points) on 32 vCPUs.", "Together these used 62 vCPU-hours."]}}